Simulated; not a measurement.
{"formula": "LaCoRh2Ga4", "space_group": "R-3m", "property": "Bader charges", "method": {"name": "r²SCAN, with Bader's analysis of the density", "program": "our DFT code", "known_error": "In our tests on over 100 crystals, our DFT code's and VASP's mean charges of an element differed by 0.01 e in the median, and by about 0.3 e at most, in perchlorates, where our DFT code's match a calculation with all the electrons."}, "notes": ["Sites are numbered by element in the order of the structure's list, and are given only where an element's atoms differ by 0.05 e or more.", "A Bader charge is not an oxidation state: in a salt it's usually smaller, and in an alloy it also counts how the atoms share the space.", "Our own script averages the atoms' charges, and gives any maximum of the density on a bond between two like atoms of a non-metal or metalloid to those atoms.", "Electrons between the atoms, as in an electride, count as an atom's unless the density has a maximum there.", "The remaining notes are on the crystal's structure and ground state.", "r²SCAN puts the magnetic metals Cr, Fe and Co too low in energy beside many of their compounds, so one that has been made can seem unstable, most of all where that element is among its competing phases.", "r²SCAN can give a metal moments that are too large, or that the real one lacks, and can choose the wrong order."], "caution": "The crystal's structure or ground state is in some doubt; see the notes after the results.", "structure": {"cell": {"a": 4.185, "c": 26.745}, "sites": [["La", "3a", 0, 0, 0], ["Co", "3b", 0, 0, 0.5], ["Rh", "6c", 0, 0, 0.2294], ["Ga", "6c", 0, 0, 0.1342], ["Ga", "6c", 0, 0, 0.4075]], "relaxed_in": "r²SCAN", "starting_structure": "a calculated one from the Alexandria database"}, "values": {"mean_charges_e": {"La": 1.47, "Co": -0.08, "Rh": -1.02, "Ga": 0.16}, "charges_of_unlike_sites_e": {"Ga1": 0.46, "Ga2": -0.14}, "mean_basin_volumes_Å3": {"La": 23.6, "Co": 11.8, "Rh": 20.0, "Ga": 15.0}}, "ground_state": {"method": "r²SCAN", "program": "our DFT code", "energy_above_hull_meV_per_atom": 75, "magnetic_order": "antiferromagnetic"}, "notes_on_the_results": {"notes": ["The remaining notes are on the crystal's structure and ground state.", "A non-collinear magnetic order, of which none was calculated, is likely to be lower."]}, "run_times": {"this_property": ["Our DFT code, r²SCAN single point with Bader charges (32 atoms, 200 k-points, spin-polarised): 3.9 min on 16 vCPUs (AMD EPYC)."]}}